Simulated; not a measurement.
{"formula": "Sc6O5", "space_group": "C2/m", "property": "optical response and colour of a metal", "method": {"name": "r²SCAN", "program": "dft", "known_error": "In our tests on 21 metals, its reflectance near 633 nm missed the measured one by 4 percentage points in the median, but by 19 to 28 in copper, TiN and AuAl₂, and in an earlier test by 38 in VN."}, "notes": ["The spectrum is that of independent particles, without local fields or spin–orbit coupling. The free electrons' damping isn't calculated, but taken as 0.1 eV. The transitions between bands are smeared by 0.1 eV, and their lifetimes, which would smooth peaks and dips, are left out.", "A reflectance is a flat surface's at normal incidence, and the colour is that of its mirror reflection in daylight. They and ε are means over polarisations. The film is free-standing and has that mean ε, and the sunlight is AM1.5G. The sphere is far smaller than the wavelength, and a value for a range is a mean over photon energy.", "The lowest plasmon is taken as the first energy at which ε₁ rises through zero with an ε₂ under 2, or under 5 if that zero is sharp. The strongest peak of energy loss can lie far higher."], "values": {"unscreened_plasma_energy_of_free_electrons_eV": 3.13, "least_unscreened_plasma_energy_over_polarisations_eV": 2.83, "polarisation_of_plasmon_and_onset": "in the direction in which the crystal conducts best", "lowest_plasmon_eV": 4.34, "interband_onset_eV": null, "width_of_clear_window_above_plasmon_eV": 0.0, "reflectance_percent": {"450 nm": 62, "550 nm": 70, "633 nm": 75, "650 nm": 77}, "permittivity_at_633_nm": {"ε1": -12, "ε2": 7.8}, "interband_ε2": {"0.5 eV": 75, "0.75 eV": 55, "1 eV": 52, "1.25 eV": 36, "1.5 eV": 20, "2 eV": 7.4, "3 eV": 3.5, "5 eV": 2.6}, "plasmonic_quality_−ε1/ε2_at_633_nm": 1.5, "colour_CIELAB": {"L*": 87, "a*": 0, "b*": 7, "C*": 7}, "sunlight_absorbed_by_an_opaque_piece_percent": 29, "daylight_through_a_10_nm_film_percent": 46, "width_of_hyperbolic_range_eV": 0.0, "absorption_of_a_small_sphere_in_water_um2_per_um3": {"400 to 700 nm": 43, "700 to 1350 nm": 3.6}, "mean_interband_ε2_from_800_to_2500_nm": 46}, "structure": {"cell": {"a": 5.47, "b": 9.451, "c": 5.458, "beta": 109.57}, "sites": [["Sc", "4i", 0.2468, 0, 0.754], ["Sc", "8j", 0.2477, 0.1693, 0.2479], ["O", "2a", 0, 0, 0], ["O", "4g", 0, 0.3333, 0], ["O", "4h", 0, 0.1655, 0.5]], "relaxed_in": "r²SCAN", "starting_structure": "a calculated one from the Alexandria database"}, "ground_state": {"method": "r²SCAN", "program": "dft", "energy_above_hull_meV_per_atom": 72, "magnetic_order": "none"}, "notes_on_the_results": {"notes": ["The free electrons' plasma energy is 3.13 eV (3.5 at 24° from a, 3.0 along b and 2.8 at 44° from c). The plasmon is given for light polarised in the direction in which the crystal conducts best. With the transitions between bands, the lowest plasmon lies at 4.34 eV, where that polarisation's ε₁ rises through zero and ε₂, with the free electrons' part, is 1.8.", "Up to 8 eV, the mean ε₂ of the transitions between bands has a local peak of 2.5 at 5.1 eV. For light polarised in the direction in which the crystal conducts best, the ε₂ of the transitions between bands is already over 1 at 0.3 eV, the lowest energy that is looked at, so no onset is given. It is over 1 at the plasmon, so no clear window, in which it would stay under 1, opens there.", "At 633 nm, depending on the polarisation, the reflectance runs from 73 to 78%, a contrast of 5 points.", "Between 0.5 and 5 eV, a small sphere of it in water absorbs with its most prominent peak at 3.44 eV, where its cross-section for each volume is 99 μm² per μm³ and ε is −2.2 + 2.9i for the polarisation that absorbs most. The sphere's plasmon needs ε₁ near −3.5 and a small ε₂.", "From 0.61 eV to 1.01 eV, ε₁ is negative for one polarisation and positive for another, and that is the widest of several such stretches. But to count as hyperbolic it has to be larger in size than ε₂ in both, and no such range is 0.05 eV wide. Within that stretch it comes nearest at 0.92 eV, where ε is −18 + 41i at 33° from c and 4.8 + 58i at 52° from a."]}, "run_times": {"this_property": ["r²SCAN single point with independent-particle optics (11 atoms, 8×8×8 k-mesh, 74 empty bands): 15 min on 16 vCPUs (AMD EPYC)."]}}